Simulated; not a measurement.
{"formula": "BaW4O12", "space_group": "Im-3m", "property": "optical response and colour of a metal", "method": {"name": "r²SCAN+U (U = 3 eV on W)", "program": "dft", "known_error": "In our tests on 21 metals, its reflectance near 633 nm missed the measured one by 4 percentage points in the median, but by 19 to 28 in copper, TiN and AuAl₂, and in an earlier test by 38 in VN."}, "notes": ["The spectrum is that of independent particles, without local fields or spin–orbit coupling. The free electrons' damping isn't calculated, but taken as 0.1 eV. The transitions between bands are smeared by 0.1 eV, and their lifetimes, which would smooth peaks and dips, are left out.", "A reflectance is a flat surface's at normal incidence, and the colour is that of its mirror reflection in daylight. They and ε are means over polarisations. The film is free-standing and has that mean ε, and the sunlight is AM1.5G. The sphere is far smaller than the wavelength, and a value for a range is a mean over photon energy. The dip is the lowest clear local minimum from 390 to 750 nm, and its place is only rough.", "These are the figures of the magnetic order that is given, and can change much with that order. The plasma energy and colour can be far off if the moments are false.", "The lowest plasmon is taken as the first energy at which ε₁ rises through zero with an ε₂ under 2, or under 5 if that zero is sharp. The strongest peak of energy loss can lie far higher.", "The remaining notes are on the crystal's structure and ground state.", "r²SCAN+U can choose the wrong magnetic order, or give one to a crystal that really has none."], "caution": "The crystal's structure or ground state is in some doubt; see the notes after the results.", "values": {"unscreened_plasma_energy_of_free_electrons_eV": 4.15, "lowest_plasmon_eV": 1.95, "interband_onset_eV": null, "width_of_clear_window_above_plasmon_eV": 1.46, "reflectance_percent": {"450 nm": 10, "550 nm": 2, "633 nm": 22, "650 nm": 46}, "permittivity_at_633_nm": {"ε1": 0.05, "ε2": 0.28}, "dip_in_reflectance": {"wavelength_nm": 580, "reflectance_percent": 0}, "interband_ε2": {"0.5 eV": 13, "0.75 eV": 2.9, "1 eV": 0.93, "1.25 eV": 0.37, "1.5 eV": 0.17, "2 eV": 0.05, "3 eV": 0.04, "5 eV": 6.2}, "colour_CIELAB": {"L*": 24, "a*": 43, "b*": -21, "C*": 48}, "sunlight_absorbed_by_an_opaque_piece_percent": 45, "daylight_through_a_10_nm_film_percent": 98, "absorption_of_a_small_sphere_in_water_um2_per_um3": {"400 to 700 nm": 2.3, "700 to 1350 nm": 45}, "mean_interband_ε2_from_800_to_2500_nm": 2.2}, "structure": {"cell": {"a": 7.732}, "sites": [["Ba", "2a", 0, 0, 0], ["W", "8c", 0.25, 0.25, 0.25], ["O", "24h", 0, 0.2486, 0.2486]], "relaxed_in": "r²SCAN+U (U = 3 eV on W)", "starting_structure": "a calculated one from the Alexandria database"}, "ground_state": {"method": "r²SCAN+U", "program": "dft", "energy_above_hull_meV_per_atom": 66, "magnetic_order": "ferromagnetic", "kind_of_order_is_decided_in_this_method": false}, "notes_on_the_results": {"notes": ["With the transitions between bands, the lowest plasmon lies at 1.95 eV, where the mean ε₁ rises through zero and ε₂, with the free electrons' part, is 0.29.", "Up to 8 eV, the mean ε₂ of the transitions between bands has a local peak of 7.3 at 5.5 eV. It is already over 1 at 0.3 eV, the lowest energy that is looked at, so no onset is given. But it falls under 1 higher up. Counting only energies below 5 eV, it stays there longest from 0.99 eV, and that stretch ends at 3.41 eV. It stays under 1 from the plasmon up to 3.41 eV, which is a clear window of 1.46 eV.", "Between 0.5 and 5 eV, a small sphere of it in water absorbs with its most prominent peak at 1.55 eV, where its cross-section for each volume is 266 μm² per μm³ and ε is −3.4 + 0.61i. The sphere's plasmon needs ε₁ near −3.5 and a small ε₂.", "The remaining notes are on the crystal's structure and ground state.", "The lowest calculated mixture of competing phases rests on the fitted energy of W, with which that metal's compounds are usually off by 0.1 eV for each of its atoms, and seldom by over 0.3. Alloys and other metal-rich compounds of W are left out in r²SCAN+U, and one of them might lower the mixture.", "The ground state's Fermi level lies about 1.4 eV above a gap of about 0.8 eV, with 2 electrons between them for every 17 atoms.", "The crystal comes out as a metal with its U, which suits insulators: a U favours moments, and an order of charges or orbitals that would open a gap can be missed.", "The moments vanish in a run with spin–orbit coupling, so the magnetic order that is given may exist only without it."]}, "run_times": {"this_property": ["r²SCAN+U single point with independent-particle optics (17 atoms, 10×10×10 k-mesh, 97 empty bands, spin-polarised): 13 min on 16 vCPUs (AMD EPYC)."]}}